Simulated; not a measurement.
{"formula": "CsLu5Se8", "space_group": "C2/m", "property": "spin–orbit splittings at the band edges", "method": {"name": "r²SCAN with spin–orbit coupling", "program": "dft", "known_error": "In our tests on 11 semiconductors with no atom heavier than tellurium, r²SCAN's split-off energies were typically 5% under the measured ones (in Carrier and Wei, arXiv:cond-mat/0403409), while its gaps are usually too narrow, and its spin splittings have had only one test against measurement (Sakano et al., arXiv:1205.3005)."}, "notes": ["The bands, and so the gap, were made self-consistent with spin–orbit coupling, with no atom moved.", "The crystal has an inversion, which with time reversal keeps every level twofold, so no band's spins are split.", "Coordinates of k are in the reciprocal axes of the conventional cell.", "The remaining notes are on the crystal's structure and ground state.", "The gap in r²SCAN+rVV10 is typically 20 to 30% too narrow, by our tests."], "values": {"r²SCAN_gap_without_the_coupling_eV": 1.94, "r²SCAN_gap_with_the_coupling_eV": 1.81, "valence_top_at": "Γ", "conduction_bottom_at": "zone-boundary point k = (1, 0, 0)", "valence_split_off_energy_eV": 0.41, "valence_spin_splitting_meV": 0, "valence_spin_splitting_coefficient_α_eV_Å": 0, "conduction_spin_splitting_meV": 0, "conduction_spin_splitting_coefficient_α_eV_Å": 0}, "structure": {"cell": {"a": 20.547, "b": 4.019, "c": 9.859, "beta": 103.79}, "sites": [["Cs", "2a", 0, 0, 0], ["Lu", "2d", 0, 0.5, 0.5], ["Lu", "4i", 0.1564, 0, 0.4615], ["Lu", "4i", 0.2031, 0, 0.8439], ["Se", "4i", 0.0766, 0, 0.6558], ["Se", "4i", 0.2678, 0, 0.3477], ["Se", "4i", 0.3329, 0, 0.0019], ["Se", "4i", 0.4162, 0, 0.6863]], "relaxed_in": "r²SCAN+rVV10", "starting_structure": "a guess, made by putting other elements into a known structure and scaling its cell"}, "ground_state": {"method": "r²SCAN+rVV10", "program": "dft", "energy_above_hull_meV_per_atom": 4, "magnetic_order": "none"}, "notes_on_the_results": {"notes": ["Without the coupling, the valence edge at Γ has three levels within 127 meV. With it, the second pair of levels there lies 79 meV lower than the first, and the third 456 meV lower. That fits one threefold level which the crystal field has split, with a split-off energy of 405 meV, though the levels' orbitals weren't examined.", "Without the coupling, the conduction edge isn't a threefold level that lies clear of the other bands, so it gets no split-off energy."]}, "run_times": {"this_property": ["r²SCAN single point (14 atoms, 24 k-points): 20 s on 4 vCPUs (Intel Xeon).", "r²SCAN single point (14 atoms, 108 k-points): 12 s on 16 vCPUs (Intel Xeon).", "r²SCAN single point with band energies (14 atoms, 24 k-points, bands at 77 k-points): 23 s on 16 vCPUs (Intel Xeon).", "r²SCAN single point with band energies, 2 runs (14 atoms, 24 k-points): 25 s (bands at 10 k-points) and 33 s (bands at 21 k-points) on 4 vCPUs (Intel Xeon).", "r²SCAN+SOC single point with band energies (14 atoms, 24 k-points, with a search for the band edges over many further k-points): 36 s on 16 vCPUs (Intel Xeon).", "Together these used 24 vCPU-minutes."]}}